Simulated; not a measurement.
{"formula": "MnAsS", "space_group": "P2_1/c", "property": "plasma frequency and Fermi velocity", "method": {"name": "r²SCAN", "program": "The DFT code and BoltzTraP2 26.3.1", "known_error": "In our tests on 28 metals, its plasma frequencies missed the measured ones by 13% in the median and were mostly too high, most of all in the magnets Fe and FeSn, at 1.7 and 2.6 times the measured."}, "notes": ["BoltzTraP2 interpolated the bands from 962 irreducible k-points. The sums over the Fermi surface are at 300 K, without spin–orbit coupling. The plasma frequency is Drude's, unscreened. All electrons are taken to have one mean free path λ, which isn't calculated. Correlations that make electrons heavier are left out.", "These are the figures of the magnetic order that is given, and can change much with that order.", "The remaining notes are on the crystal's structure and ground state.", "r²SCAN can give a metal moments that are too large, or that the real one lacks, and can choose the wrong order.", "r²SCAN's large moments on Mn made several metals' volumes over 5% too large in our tests."], "caution": "The crystal's structure or ground state is in some doubt; see the notes after the results.", "structure": {"cell": {"a": 6.141, "b": 6.208, "c": 6.192, "beta": 105.3}, "sites": [["Mn", "4e", 0.2292, 0.0093, 0.2341], ["As", "4e", 0.3489, 0.6199, 0.1482], ["S", "4e", 0.1636, 0.1068, 0.8313]], "relaxed_in": "r²SCAN", "starting_structure": "a calculated one from the Alexandria database"}, "values": {"plasma_frequency_eV": 1.76, "rms_fermi_velocity_1e5_m_per_s": 2.65, "resistivity_times_mean_free_path_1e-16_ohm_m2": 45.0, "lowest_plasma_frequency_eV": 1.24, "highest_plasma_frequency_eV": 2.11, "resistivity_times_mean_free_path_along_best_axis_1e-16_ohm_m2": 30.3, "resistivity_times_mean_free_path_along_worst_axis_1e-16_ohm_m2": 71.3}, "ground_state": {"method": "r²SCAN", "program": "dft", "energy_above_hull_meV_per_atom": 231, "magnetic_order": "antiferromagnetic", "kind_of_order_is_decided_in_this_method": false}, "notes_on_the_results": {"notes": ["The plasma frequency is 2.11 eV at 9° from c, 1.80 along b and 1.24 at 9° from the normal to the bc plane, with a root mean square of 1.76. On their own k-mesh, these sums have 0.32 states per eV and atom at the Fermi level.", "The resistivity times λ is 30.3 × 10⁻¹⁶ Ω m² at 8° from c, 51.0 along b and 71.3 at 8° from the normal to the bc plane, with a harmonic mean of 45.0.", "The remaining notes are on the crystal's structure and ground state.", "Another structure of this formula, one built by analogy with a form of CoAsS, in space group Pca2_1, lies 22 meV per atom below the crystal.", "The magnetic order is undecided, since the lowest states are too close to rank with confidence.", "Against the structure on which the magnetic orders were first compared, the lowest one's relaxation strains the crystal by up to 2.2% and shifts atoms by up to 0.06 Å."]}, "run_times": {"this_property": ["r²SCAN single point with band energies, 9 runs (24 atoms, 196 k-points, spin-polarised): from 71 s (bands at 57 k-points) to 5.5 min (bands at 320 k-points) on 16 vCPUs, summing to 33 min.", "BoltzTraP2, band interpolation and Boltzmann transport, 4 runs (24 atoms, 16 bands): from 3 s (148 irreducible k-points) to 10 s (962 irreducible k-points) on 4 vCPUs (AMD EPYC), summing to 21 s.", "Together these used 8.7 vCPU-hours."]}}